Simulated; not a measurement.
{"series": "Knocking W, kicked with any ligands of its own, off bare W(110), along the normal, after a modification (added H)", "what_changes": "the coverage, and with it the site", "about": "These values are gathered from the members' own records, and the series may have further members that aren't given here. A pair of members is compared in the methods that have both. The methods disagree on it if two put it in opposite orders, each by more than any stated margin, and it's otherwise too close to tell if one is within that margin. Signs are counted likewise. A percentage is null where the mean size is within the margin. Agreement between methods doesn't show that they're right.", "quantities": [{"quantity": "the least kick that takes it off, in eV", "methods_and_checks": ["Molecular dynamics in r²SCAN in VASP, on few k-points, with each threshold found to within 3%. Where surfaces are compared, each has one site, chosen for its few bonds to the host, and beside a foreign atom if any is. It needn't be the easiest site. A group's atoms all get the same velocity, and the threshold for a recoil of just one of them could be quite different. A sample was searched again in other functionals. Three thresholds in r²SCAN were checked against electron-beam damage. A threshold's largest part is the energy to free an atom, which was checked by 24 elements' cohesive energies, without zero-point or spin–orbit terms. In r²SCAN those are a mean of 0.36 eV (6%) off, and the differences between elements 0.51 eV (25%), of which 94% have the right sign. The three thresholds meet the marks that were set beforehand, but those differences miss theirs, of 20%, so a comparison between elemental solids is rough."], "members": [{"member": "none: W from atom 48, with 10 bonds to W", "r²SCAN": 10.7}, {"member": "1 in the cell, or 1.2 per nm²: W from atom 49, with 11 bonds to H and W", "note": "It probably has to squeeze past another atom.", "r²SCAN": 10.7}, {"member": "3 in the cell, or 3.5 per nm²: W from atom 49, with 11 bonds to H and W", "r²SCAN": 10.8}, {"member": "4 in the cell, or 4.7 per nm²: W from atom 48, with 12 bonds to H and W", "note": "It probably has to squeeze past another atom. Its own record lists doubts.", "r²SCAN": 11.2}, {"member": "6 in the cell, or 7.1 per nm²: W from atom 59, with 13 bonds to H and W", "note": "It probably has to squeeze past another atom.", "r²SCAN": 10.9}, {"member": "9 in the cell, or 10.6 per nm²: W from atom 35, with 13 bonds to H and W", "note": "It probably has to squeeze past another atom.", "r²SCAN": 11.1, "PBEsol": 12.2, "RPBE": 11.7}, {"member": "12 in the cell, or 14.2 per nm²: W from atom 30, with 13 bonds to H and W", "note": "It probably has to squeeze past another atom.", "r²SCAN": 11.1}, {"member": "18 in the cell, or 21.2 per nm²: W from atom 38, with 14 bonds to H and W", "note": "WH₄ leaves.", "r²SCAN": 10.5}, {"member": "24 in the cell, or 28.3 per nm²: WH from atom 38, with 14 bonds to H and W", "note": "WH₄ leaves. It probably has to squeeze past another atom.", "r²SCAN": 11.0}]}, {"quantity": "the frozen removal energy, in eV", "methods_and_checks": ["In VASP, on few k-points. The energy to take the kicked atoms far away with every atom frozen, theirs and the slab's, as single points on the r²SCAN structure. The slab and the free atoms are each neutral, and each the lowest that a few starting spins led to. The other methods start from r²SCAN's electronic states, and only rVV10 has long-range dispersion. Nothing relaxes, so it's more than a desorption energy. It can't be measured."], "members": [{"member": "none: W from atom 48, with 10 bonds to W", "r²SCAN": 10.13, "r²SCAN+rVV10": 10.52, "PBEsol": 11.37, "RPBE": 9.48}, {"member": "1 in the cell, or 1.2 per nm²: W from atom 49, with 11 bonds to H and W", "r²SCAN": 10.03, "r²SCAN+rVV10": 10.43, "PBEsol": 11.32, "RPBE": 9.38}, {"member": "3 in the cell, or 3.5 per nm²: W from atom 49, with 11 bonds to H and W", "r²SCAN": 10.06, "r²SCAN+rVV10": 10.46, "PBEsol": 11.37, "RPBE": 9.42}, {"member": "4 in the cell, or 4.7 per nm²: W from atom 48, with 12 bonds to H and W", "note": "Its own record lists doubts.", "r²SCAN": 10.29, "r²SCAN+rVV10": 10.69, "PBEsol": 11.58, "RPBE": 9.59}, {"member": "6 in the cell, or 7.1 per nm²: W from atom 59, with 13 bonds to H and W", "r²SCAN": 10.2, "r²SCAN+rVV10": 10.59, "PBEsol": 11.55, "RPBE": 9.51}, {"member": "9 in the cell, or 10.6 per nm²: W from atom 35, with 13 bonds to H and W", "r²SCAN": 10.28, "r²SCAN+rVV10": 10.67, "PBEsol": 11.65, "RPBE": 9.59}, {"member": "12 in the cell, or 14.2 per nm²: W from atom 30, with 13 bonds to H and W", "r²SCAN": 10.0, "r²SCAN+rVV10": 10.4, "PBEsol": 11.41, "RPBE": 9.33}, {"member": "18 in the cell, or 21.2 per nm²: W from atom 38, with 14 bonds to H and W", "r²SCAN": 11.85, "r²SCAN+rVV10": 12.24, "PBEsol": 13.11, "RPBE": 11.11}, {"member": "24 in the cell, or 28.3 per nm²: WH from atom 38, with 14 bonds to H and W", "r²SCAN": 10.15, "r²SCAN+rVV10": 10.58, "PBEsol": 11.45, "RPBE": 9.21}], "agreement": {"margin": 0.1, "all methods": {"on_each_member's_sign": {"agree": 9, "disagree": 0}, "on_each_pair's_order": {"agree": 19, "disagree": 3, "too_close_to_tell": 14}}, "r²SCAN+rVV10 against r²SCAN": {"on_each_member's_sign": {"agree": 9, "disagree": 0}, "on_each_pair's_order": {"agree": 23, "disagree": 0, "too_close_to_tell": 13}, "mean_difference": 0.399, "mean_absolute_difference_as_percent_of_the_mean_size": 3.9, "mean_absolute_difference_in_changes_between_members_as_percent_of_their_mean_size": 2.5}, "PBEsol against r²SCAN": {"on_each_member's_sign": {"agree": 9, "disagree": 0}, "on_each_pair's_order": {"agree": 22, "disagree": 0, "too_close_to_tell": 14}, "mean_difference": 1.31, "mean_absolute_difference_as_percent_of_the_mean_size": 12.7, "mean_absolute_difference_in_changes_between_members_as_percent_of_their_mean_size": 13.2}, "RPBE against r²SCAN": {"on_each_member's_sign": {"agree": 9, "disagree": 0}, "on_each_pair's_order": {"agree": 21, "disagree": 2, "too_close_to_tell": 13}, "mean_difference": -0.708, "mean_absolute_difference_as_percent_of_the_mean_size": 6.9, "mean_absolute_difference_in_changes_between_members_as_percent_of_their_mean_size": 18.3}}}]}